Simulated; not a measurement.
{"formula": "C20H20CdN2O8", "space_group": "P-1", "property": "electric field gradients and quadrupole couplings", "method": {"name": "r²SCAN+rVV10", "program": "dft", "known_error": "In our tests on 74 crystals, 83 quadrupole couplings of various elements lay typically 10% from the measured ones, and within 25% four times in five, though small ones can be far off."}, "notes": ["The gradients are for atoms at rest. Vzz is the tensor's principal value of largest size. A coupling is the size of eQVzz/h, for the isotope's tabulated quadrupole moment Q (Stone, IAEA, INDC(NDS)-0833, 2021). A site's number counts its element's sites in the structure's order.", "Our tests had no ²H, and no ¹⁴N in a molecule. Where water or a CH₃, NH₃ or NH₄ group turns, a measured coupling is an average, and can be far smaller.", "The remaining notes are on the crystal's structure and ground state.", "The gap in r²SCAN+rVV10 is typically 20 to 30% too narrow, by our tests."], "caution": "Some of these results are doubtful; see the notes after them.", "structure": {"cell": {"a": 5.702, "b": 8.022, "c": 10.89, "alpha": 105.05, "beta": 97.14, "gamma": 99.75}, "sites": [["N", "2i", 0.0028, 0.1993, 0.1983], ["H", "2i", 0.1316, 0.7714, 0.3889], ["H", "2i", 0.1294, 0.9894, 0.595], ["H", "2i", 0.2377, 0.5568, 0.2591], ["H", "2i", 0.264, 0.2579, 0.9419], ["H", "2i", 0.3082, 0.7284, 0.8701], ["H", "2i", 0.3203, 0.5154, 0.6666], ["H", "2i", 0.3143, 0.146, 0.2838], ["H", "2i", 0.3287, 0.3523, 0.4967], ["H", "2i", 0.389, 0.54, 0.1252], ["H", "2i", 0.4719, 0.1478, 0.9332], ["Cd", "1a", 0, 0, 0], ["C", "2i", 0.0013, 0.4377, 0.437], ["C", "2i", 0.1411, 0.7137, 0.1351], ["C", "2i", 0.1704, 0.7075, 0.7864], ["C", "2i", 0.1771, 0.5884, 0.6701], ["C", "2i", 0.1772, 0.2242, 0.2997], ["C", "2i", 0.1833, 0.3409, 0.4191], ["C", "2i", 0.2947, 0.8694, 0.4369], ["C", "2i", 0.2917, 0.9928, 0.5527], ["C", "2i", 0.3254, 0.6315, 0.2006], ["C", "2i", 0.4943, 0.1244, 0.6162], ["O", "2i", 0.0745, 0.3637, 0.8873], ["O", "2i", 0.2274, 0.8539, 0.1075], ["O", "2i", 0.3502, 0.1838, 0.9848], ["O", "2i", 0.4652, 0.2434, 0.7254]], "relaxed_in": "r²SCAN+rVV10", "starting_structure": "a measured one from the Crystallography Open Database"}, "values": {"sites": {"N": {"Vzz_1e21_V_per_m2": -7.53, "asymmetry": 0.25, "Vzz_axis": "at 59° to its shortest bond (to C)", "isotope": "14N", "quadrupole_coupling_size_MHz": 3.72, "highest_NQR_line_MHz": 3.02}, "H1": {"Vzz_1e21_V_per_m2": 2.87, "asymmetry": 0.08, "isotope": "2H", "quadrupole_coupling_size_MHz": 0.199, "highest_NQR_line_MHz": 0.153}, "H2": {"Vzz_1e21_V_per_m2": 2.88, "asymmetry": 0.06, "isotope": "2H", "quadrupole_coupling_size_MHz": 0.199, "highest_NQR_line_MHz": 0.152}, "H3": {"Vzz_1e21_V_per_m2": 2.71, "asymmetry": 0.07, "isotope": "2H", "quadrupole_coupling_size_MHz": 0.188, "highest_NQR_line_MHz": 0.144}, "H4": {"Vzz_1e21_V_per_m2": 2.7, "asymmetry": 0.13, "isotope": "2H", "quadrupole_coupling_size_MHz": 0.187, "highest_NQR_line_MHz": 0.146}, "H5": {"Vzz_1e21_V_per_m2": 2.66, "asymmetry": 0.09, "isotope": "2H", "quadrupole_coupling_size_MHz": 0.184, "highest_NQR_line_MHz": 0.142}, "H6": {"Vzz_1e21_V_per_m2": 2.89, "asymmetry": 0.08, "isotope": "2H", "quadrupole_coupling_size_MHz": 0.2, "highest_NQR_line_MHz": 0.154}, "H7": {"Vzz_1e21_V_per_m2": 2.75, "asymmetry": 0.07, "isotope": "2H", "quadrupole_coupling_size_MHz": 0.19, "highest_NQR_line_MHz": 0.146}, "H8": {"Vzz_1e21_V_per_m2": 2.89, "asymmetry": 0.07, "isotope": "2H", "quadrupole_coupling_size_MHz": 0.2, "highest_NQR_line_MHz": 0.154}, "H9": {"Vzz_1e21_V_per_m2": 2.66, "asymmetry": 0.07, "isotope": "2H", "quadrupole_coupling_size_MHz": 0.184, "highest_NQR_line_MHz": 0.141}, "H10": {"Vzz_1e21_V_per_m2": 3.48, "asymmetry": 0.11, "isotope": "2H", "quadrupole_coupling_size_MHz": 0.24, "highest_NQR_line_MHz": 0.186}, "Cd": {"Vzz_1e21_V_per_m2": -5.39, "asymmetry": 0.48}, "C1": {"Vzz_1e21_V_per_m2": 3.3, "asymmetry": 0.36}, "C2": {"Vzz_1e21_V_per_m2": 3.79, "asymmetry": 0.36}, "C3": {"Vzz_1e21_V_per_m2": 3.61, "asymmetry": 0.75}, "C4": {"Vzz_1e21_V_per_m2": 2.93, "asymmetry": 0.11}, "C5": {"Vzz_1e21_V_per_m2": 3.22, "asymmetry": 0.73}, "C6": {"Vzz_1e21_V_per_m2": 2.75, "asymmetry": 0.11}, "C7": {"Vzz_1e21_V_per_m2": 2.03, "asymmetry": 0.15}, "C8": {"Vzz_1e21_V_per_m2": 2.22, "asymmetry": 0.09}, "C9": {"Vzz_1e21_V_per_m2": 4.16, "asymmetry": 0.24}, "C10": {"Vzz_1e21_V_per_m2": -3.28, "asymmetry": 0.36}, "O1": {"Vzz_1e21_V_per_m2": -12.6, "asymmetry": 0.43, "isotope": "17O", "quadrupole_coupling_size_MHz": 7.78, "highest_NQR_line_MHz": 2.26}, "O2": {"Vzz_1e21_V_per_m2": -10.4, "asymmetry": 0.99, "isotope": "17O", "quadrupole_coupling_size_MHz": 6.42, "highest_NQR_line_MHz": 1.7}, "O3": {"Vzz_1e21_V_per_m2": -11.6, "asymmetry": 0.89, "isotope": "17O", "quadrupole_coupling_size_MHz": 7.16, "highest_NQR_line_MHz": 1.93}, "O4": {"Vzz_1e21_V_per_m2": 17.7, "asymmetry": 0.73, "isotope": "17O", "quadrupole_coupling_size_MHz": 10.9, "highest_NQR_line_MHz": 3.03}}}, "ground_state": {"method": "r²SCAN+rVV10", "program": "dft", "energy_above_hull_meV_per_atom": 189, "magnetic_order": "none"}, "notes_on_the_results": {"notes": ["By Löwdin's projections, N's p orbital along the axis of Vzz holds 1.60 electrons, and the two across it 1.18 each on average. These counts move charge from anions to cations, so they compare only between sites with like neighbours, and to about 0.03 electron. In our tests such counts followed large changes of a gradient, but not always those of about 10%.", "Where the asymmetry is near 1, Vzz's sign and axis say little.", "The remaining notes are on the crystal's structure and ground state.", "Its volume ends 5% smaller than in the measured structure from which it began. The calculation leaves out thermal and zero-point expansion."]}, "run_times": {"this_property": ["r²SCAN+rVV10 single point with electric field gradients (51 atoms, 84 k-points): 29 s on 16 vCPUs (AMD EPYC).", "r²SCAN+rVV10 single point (51 atoms, 84 k-points): 39 s on 16 vCPUs (AMD EPYC).", "Together these used 18 vCPU-minutes."]}}